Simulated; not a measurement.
{"formula": "RbLi2IBr2", "space_group": "P2_1/m", "property": "orbital make-up of the electronic states", "method": {"name": "r²SCAN+rVV10, with Löwdin's projections of the states", "program": "our DFT code", "known_error": "In our tests on 61 crystals, our DFT code and VASP agreed within 0.05 eV on a centre and 1 point on a share nine times in ten, but another choice of orbitals often changes a share by 10 to 60% of itself, and typically moves a centre by 0.1 eV, or by 0.3 for an early metal's d and 0.7 for a metal's p."}, "notes": ["Our DFT code projects the states on free atoms' orbitals, made orthogonal by Löwdin's method, and our own script averages over energy, so counts and shares are approximate.", "A shell's centre is the mean energy of the middle 80% of its filled states, over all its element's atoms, and its marks are the means around their 10% and 90% points. Its count includes its share of the bonds, so a formally empty shell has one too.", "Energies are from the valence-band top, and states are counted down to −17 eV. A shell may have gaps between its marks, so its centre is a mean and needn't be a level. Weight in a distant band can pull a mark far out, and the centre too.", "The shares of the highest filled and the lowest empty state are means over any states that are degenerate with them. Those within 0.3 eV can differ, since a flatter band nearby can outweigh that state.", "These states are calculated without spin–orbit coupling, which would split Br 4p, I 5p and Rb 4p.", "The remaining notes are on the crystal's structure and ground state.", "The gap of a halide in r²SCAN+rVV10 is typically 25 to 35% too narrow, by our tests.", "With spin–orbit coupling a gap in r²SCAN+rVV10 is usually too narrow, so it needn't be nearer the real one than the gap without."], "caution": "Some of these results are doubtful; see the notes after them.", "structure": {"cell": {"a": 7.686, "b": 6.09, "c": 8.318, "beta": 106.09}, "sites": [["Rb", "2e", 0.1524, 0.25, 0.3229], ["Li", "4f", 0.3645, 0.0019, 0.801], ["I", "2e", 0.6784, 0.25, 0.9304], ["Br", "2e", 0.1061, 0.25, 0.725], ["Br", "2e", 0.6178, 0.25, 0.4179]], "relaxed_in": "r²SCAN+rVV10", "starting_structure": "a calculated one from the Alexandria database"}, "values": {"filled_shells": {"Rb 4p": {"electrons_per_atom": 6.0, "centre_eV": -9.34, "lower_mark_eV": -9.4, "upper_mark_eV": -9.3}, "I 5p": {"electrons_per_atom": 5.7, "centre_eV": -1.02, "lower_mark_eV": -1.9, "upper_mark_eV": -0.3}, "Br 4p": {"electrons_per_atom": 5.8, "centre_eV": -0.98, "lower_mark_eV": -1.8, "upper_mark_eV": -0.2}}, "shares_within_0.3_eV_of_the_valence_band_top_percent": {"Br 4p": 69, "I 5p": 30, "the rest": 1}, "shares_within_0.3_eV_of_the_conduction_band_bottom_percent": {"Br 4p": 2, "I 5p": 1, "the rest": 97}, "shares_of_the_highest_filled_state_percent": {"Br 4p": 51, "I 5p": 48, "the rest": 1}, "shares_of_the_lowest_empty_state_percent": {"the rest": 99}}, "ground_state": {"method": "r²SCAN+rVV10", "program": "our DFT code", "energy_above_hull_meV_per_atom": 58, "magnetic_order": "none"}, "notes_on_the_results": {"notes": ["The highest energy at which Rb 4p holds most of the states is −9.30 eV, and the next band begins 7.10 eV above that.", "The rest of the states lies in shells that aren't named, such as most elements' outer s, or in no orbital, as between the atoms. At the conduction-band bottom it is so large that the named shells are a poor description. Most metals' empty p shells aren't projected on, so their neighbours' counts and shares take in part of that weight."]}, "run_times": {"this_property": ["Our DFT code, r²SCAN+rVV10 single point with density of states (12 atoms, 4×4×4 k-mesh, 504-point k-mesh for the density of states): 20 s on 16 vCPUs (Intel Xeon)."]}}